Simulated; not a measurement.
{"formula": "PtSiS", "space_group": "Pca2_1", "property": "spontaneous polarisation and its reversal", "method": {"name": "r²SCAN, by the Berry phase along a path from a relaxed non-polar structure, at 0 K", "program": "The DFT code, with our own scripts for that structure, the path, the branch and the barrier", "known_error": "No measurement tests this route's polarisation, but those of 22 ferroelectric phases were typically 28% from the measured ones in our tests."}, "notes": ["The polarisation by this route is the change from the reference, a non-polar structure halfway to the reversed crystal, on the one branch that the Berry phase follows over 7 points of a path from there to the crystal, which are interpolated and not relaxed. It is the charge that this route carries, and one that moves other atoms, or turns whole molecules, can give another size or the opposite sign.", "The reference was relaxed with its symmetry held, and is given with its own axes, origin and order of sites.", "The shifts of the crystal's sites run from the reference to the crystal, and are measured from the mean of the S atoms.", "The reference is the top of the path. Another route could be easier.", "The ideal field comes from the path's steepest slope of the energy against the polarisation, with the whole crystal turning over at once. Real crystals switch at far lower fields, by moving the walls between domains, if they don't break down first.", "The search went on to far references, which take a large shear, or a shift of over 1.2 Å for some atom or 0.56 Å as a root mean square.", "Of six far references that were found, DFT was given only the two that a learned potential, PET-OMat, chose after relaxing each itself. No value here is the potential's.", "The values leave out spin–orbit coupling.", "The remaining notes are on the crystal's structure and ground state.", "The gap in r²SCAN is typically 20 to 30% too narrow, by our tests."], "caution": "Some of these results are doubtful; see the notes after them.", "structure": {"cell": {"a": 5.799, "b": 5.886, "c": 5.746}, "sites": [["Pt", "4a", 0.0119, 0.2383, 0], ["Si", "4a", 0.1074, 0.1322, 0.3893], ["S", "4a", 0.1112, 0.6408, 0.1032]], "relaxed_in": "r²SCAN", "starting_structure": "a calculated one from the Alexandria database"}, "values": {"spontaneous_polarisation_μC_per_cm2": null, "switching_barrier_upper_bound_meV_per_atom": 338, "polar_well_depth_upper_bound_meV_per_atom": null, "ideal_switching_field_upper_bound_MV_per_cm": 37.3, "polarisation_by_this_route_μC_per_cm2": 142, "its_components_along_the_axes_μC_per_cm2": {"c": -142}, "quanta_between_branches_μC_per_cm2": {"c": 46.9}, "shifts_along_the_polarisation_Å": {"Pt": 0.59, "Si": 1.23, "S": 0.0}, "reference_band_gap_eV": 0.38, "reference_energy_above_the_crystal_meV_per_atom": 338, "reference_structure": {"space_group": "Pbcm", "cell": {"a": 5.975, "b": 5.926, "c": 6.267}, "sites": [["Pt", "4d", 0.2369, 0.0399, 0.25], ["Si", "4d", 0.1212, 0.4067, 0.25], ["S", "4d", 0.3757, 0.6541, 0.25]]}}, "ground_state": {"method": "r²SCAN", "program": "dft", "energy_above_hull_meV_per_atom": 0, "magnetic_order": "none"}, "notes_on_the_results": {"notes": ["The polarisation is given as this route's and not as the crystal's, since a path with a barrier of over 300 meV per atom doesn't show that a field could reverse the crystal.", "The path has a gap at every point that was calculated.", "The reference lies so high that it says little of how firmly the crystal is polar, and no depth is given for the polar well.", "A far one, in space group Pbcm, lies 529 meV per atom above the crystal. It gives no polarisation, since it has no gap, or one under 0.15 eV, in r²SCAN (whose gaps are usually too narrow).", "A far one, in space group Pbcm, lies 639 meV per atom above the crystal. It gives no polarisation, since it has no gap, or one under 0.15 eV, in r²SCAN (whose gaps are usually too narrow)."]}, "run_times": {"this_property": ["r²SCAN relaxation, 3 runs (12 atoms, 54 k-points): from 25 s (11 steps) to 36 s (10 steps) on 4 vCPUs (AMD EPYC), summing to 95 s.", "r²SCAN relaxation, 5 runs (12 atoms): from 7 s (180 k-points, 2 steps) to 14 s (200 k-points, 8 steps) on 16 vCPUs (AMD EPYC), summing to 48 s.", "r²SCAN single point with band energies, 3 runs (12 atoms): from 7 s (120 k-points, bands at 121 k-points) to 15 s (120 k-points, bands at 580 k-points) on 16 vCPUs (AMD EPYC), summing to 30 s.", "r²SCAN single point with band energies, 7 runs (12 atoms): from 10 s (96 k-points, bands at 11 k-points) to 35 s (120 k-points, bands at 47 k-points) on 4 vCPUs (AMD EPYC), summing to 2.5 min.", "r²SCAN single point with Berry-phase polarisation, 7 runs (12 atoms, 7×7×7 k-mesh): 66 to 94 s each on 4 vCPUs (AMD EPYC), summing to 9.7 min.", "The learned potential PET-OMat, screening of polarisation-switching paths (12 atoms, 6 paths): 22 s on 4 vCPUs (AMD EPYC).", "r²SCAN single point (12 atoms, 490 k-points): 9 s on 16 vCPUs (AMD EPYC).", "Together these used 80 vCPU-minutes."]}}